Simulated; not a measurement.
{"formula": "Sc5Co2Pd", "space_group": "I4/mcm", "property": "orbital make-up of the electronic states", "method": {"name": "r²SCAN, with Löwdin's projections of the states", "program": "our DFT code", "known_error": "In our tests on 61 crystals, our DFT code and VASP agreed within 0.05 eV on a centre and 1 point on a share nine times in ten, but another choice of orbitals often changes a share by 10 to 60% of itself, and typically moves a centre by 0.1 eV, or by 0.3 for an early metal's d and 0.7 for a metal's p."}, "notes": ["Our DFT code projects the states on free atoms' orbitals, made orthogonal by Löwdin's method, and our own script averages over energy, so counts and shares are approximate.", "A shell's centre is the mean energy of the middle 80% of its filled states, over all its element's atoms, and its marks are the means around their 10% and 90% points. Its count includes its share of the bonds, so a formally empty shell has one too.", "Energies are from the Fermi level, and states are counted down to −12 eV, or −17 for Sc 3d. A shell may have gaps between its marks, so its centre is a mean and needn't be a level. Weight in a distant band can pull a mark far out, and the centre too.", "Densities of states are of both spins, and are converged to about 5%, except beside narrow peaks and in dips. Those at the Fermi level are averaged over about 0.1 eV, so beside a steep edge they take in its tail.", "The rest of the states lies in shells that aren't named, such as most elements' outer s, or in no orbital, as between the atoms. Most metals' empty p shells aren't projected on, so their neighbours' counts and shares take in part of that weight.", "The d shell of Sc is wide enough to take in part of the neighbours' states, so its weight in the filled states and at the Fermi level can be too high.", "The remaining notes are on the crystal's structure and ground state.", "r²SCAN puts the magnetic metals Cr, Fe and Co too low in energy beside many of their compounds, so one that has been made can seem unstable, most of all where that element is among its competing phases."], "caution": "The crystal's structure or ground state is in some doubt; see the notes after the results.", "structure": {"cell": {"a": 6.694, "c": 13.401}, "sites": [["Sc", "4c", 0, 0, 0], ["Sc", "16l", 0.1754, 0.6754, 0.1403], ["Co", "8h", 0.3836, 0.8836, 0], ["Pd", "4a", 0, 0, 0.25]], "relaxed_in": "r²SCAN", "starting_structure": "a calculated one from the Alexandria database"}, "values": {"filled_shells": {"Sc 3d": {"electrons_per_atom": 1.8, "centre_eV": -1.75, "lower_mark_eV": -3.7, "upper_mark_eV": -0.2}, "Co 3d": {"electrons_per_atom": 8.0, "centre_eV": -1.91, "lower_mark_eV": -3.0, "upper_mark_eV": -0.8}, "Pd 4d": {"electrons_per_atom": 9.3, "centre_eV": -3.76, "lower_mark_eV": -4.0, "upper_mark_eV": -3.2}}, "states_at_the_fermi_level_per_eV_per_atom": 0.73, "mean_states_per_eV_per_atom_in_ranges_from_the_fermi_level": {"−1.5 to 0 eV": 0.92, "−0.3 to 0 eV": 0.77, "0 to 0.3 eV": 1.08, "0 to 1.5 eV": 1.34}, "shares_at_the_fermi_level_percent": {"Sc 3d": 63, "Co 3d": 16, "Pd 4d": 1, "the rest": 20}, "states_at_the_fermi_level_per_eV_per_atom_of_its_element": {"Sc 3d": 0.73, "Co 3d": 0.46, "Pd 4d": 0.083}}, "ground_state": {"method": "r²SCAN", "program": "our DFT code", "energy_above_hull_meV_per_atom": 55, "magnetic_order": "antiferromagnetic", "kind_of_order_is_decided_in_this_method": false}, "notes_on_the_results": {"notes": ["Within 1.5 eV of the Fermi level the density of states, per eV and atom and averaged over about 0.1 eV, is highest (1.75) at +0.75 eV. Within 1.5 eV of the Fermi level it is lowest (0.60) at −0.50 eV.", "The remaining notes are on the crystal's structure and ground state.", "The magnetic order is undecided, since the lowest states are too close to rank with confidence. DFT often gives a metal weak moments that the real one lacks, so this one's may not be real.", "In its magnetic order, a distortion strains the crystal by up to 0.3%, which is averaged out in the structure that is given."]}, "run_times": {"this_property": ["Our DFT code, r²SCAN single point with density of states, 2 runs (32 atoms, 100 k-points, 567-point k-mesh for the density of states, spin-polarised): 6.7 to 12 min each on 16 vCPUs (AMD EPYC)."]}}